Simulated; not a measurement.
{"formula": "PbZnTi2O6", "space_group": "C2/c", "property": "electric field gradients and quadrupole couplings", "method": {"name": "r²SCAN", "program": "dft", "known_error": "In our tests on 74 crystals, 83 quadrupole couplings of various elements lay typically 10% from the measured ones, and within 25% four times in five, though small ones can be far off."}, "notes": ["The gradients are for atoms at rest. Vzz is the tensor's principal value of largest size. A coupling is the size of eQVzz/h, for the isotope's tabulated quadrupole moment Q (Stone, IAEA, INDC(NDS)-0833, 2021). A site's number counts its element's sites in the structure's order.", "Spin–orbit coupling is left out, which can move the gradients at and beside Pb. In our tests it moved some heavy elements' by next to nothing, and Bi's in Bi₂Se₃ by over half.", "We haven't compared a gradient at Pb with measurement, so the known error doesn't cover it.", "The remaining notes are on the crystal's structure and ground state.", "In a wide-gap oxide of Ti, V, Nb, Ta, Mo or W, the gap in r²SCAN is typically 0 to 15% below the measured edge of absorption, by our tests."], "caution": "Some of these results are doubtful; see the notes after them.", "values": {"sites": {"Pb": {"Vzz_1e21_V_per_m2": 20.2, "asymmetry": 0.49}, "Zn": {"Vzz_1e21_V_per_m2": -4.98, "asymmetry": 0.86, "Vzz_axis": "at 26° to its shortest bond (to O)", "isotope": "67Zn", "quadrupole_coupling_size_MHz": 14.7, "highest_NQR_line_MHz": 3.97}, "Ti": {"Vzz_1e21_V_per_m2": -2.23, "asymmetry": 0.17, "isotope": "49Ti", "quadrupole_coupling_size_MHz": 13.3, "highest_NQR_line_MHz": 2.84}, "O1": {"Vzz_1e21_V_per_m2": 3.87, "asymmetry": 0.88, "isotope": "17O", "quadrupole_coupling_size_MHz": 2.4, "highest_NQR_line_MHz": 0.647}, "O2": {"Vzz_1e21_V_per_m2": 2.27, "asymmetry": 0.6, "isotope": "17O", "quadrupole_coupling_size_MHz": 1.41, "highest_NQR_line_MHz": 0.398}, "O3": {"Vzz_1e21_V_per_m2": -1.5, "asymmetry": 0.83, "isotope": "17O", "quadrupole_coupling_size_MHz": 0.927, "highest_NQR_line_MHz": 0.252}}}, "structure": {"cell": {"a": 9.214, "b": 11.103, "c": 6.312, "beta": 114.51}, "sites": [["Pb", "4e", 0, 0.1007, 0.25], ["Zn", "4e", 0, 0.7979, 0.25], ["Ti", "8f", 0.1428, 0.4229, 0.1679], ["O", "8f", 0.0984, 0.2764, 0.0496], ["O", "8f", 0.1157, 0.4554, 0.4501], ["O", "8f", 0.1368, 0.0766, 0.6924]], "relaxed_in": "r²SCAN", "starting_structure": "a calculated one from the Alexandria database"}, "ground_state": {"method": "r²SCAN", "program": "dft", "energy_above_hull_meV_per_atom": 70, "magnetic_order": "none"}, "notes_on_the_results": {"notes": ["Where the asymmetry is near 1, Vzz's sign and axis say little."]}, "run_times": {"this_property": ["r²SCAN single point with electric field gradients (20 atoms, 150 k-points): 6 s on 16 vCPUs (AMD EPYC)."]}}